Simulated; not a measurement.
{"material": "amorphous Si₈₉Al₆B₅ oxynitride with 74% N", "family": "silicate glasses and oxynitrides", "design": {"base": "Si", "second": "B", "second_percent": 5, "third": "Al", "third_percent": 6, "fourth": null, "fourth_percent": 0, "nitrogen": 74}, "nominal_atomic_percent": {"Al": 2.48, "B": 2.07, "N": 43.42, "O": 15.25, "Si": 36.78}, "method": "One cell of this glass, which learned potentials quenched from the melt and DFT then relaxed. One cell's values scatter about the glass's. Springs kept the hot anions from pairing. So fast a quench leaves more disorder than a real glass has, and the composition may really crystallise or unmix. VASP then calculated the cells in r²SCAN+rVV10 at one k-point, without spin. A cell counts as relaxed if no force is over 0.15 eV/Å. A learned potential proposes how the ions follow a strain or a field, and directions in which it slides are pinned. That can leave one cell's modulus a fifth too high. The moduli are Voigt's averages, an upper bound. Neighbours are counted within 1.32 times the cation's usual distance to its three nearest anions, and their means are over the cations. The mean bond length averages each kind of bond's median. The formation energy is from the elements' crystals and molecules, whose runs had their own cutoff and k-meshes, with no correction. The electrons' responses are plain r²SCAN's. The spectrum is of independent electrons on a finer mesh, with the empty bands raised by HSE06's shift. Tauc's line is fitted where α is 30,000 to 200,000 per cm, and no gap is given where it ends well below the cells' lowest transitions. The index is at 633 nm, from ε∞ in a finite field, with that spectrum's dispersion.", "check_against_measurements": {"summary": "Against measurements on dense films and bulk glasses of oxides and oxynitrides, this method's mean error, and its root-mean-square error in a change, were: density 1% low and 5% (45 cases); Young's modulus 18% low and 21% (29 cases); index 1% high and 3% (34 cases); dielectric constant κ 3% low and 37% (76 cases); Tauc gap 13% low and 23% (31 cases, and 1 with no value). Over amorphous materials of all sorts, they were 1% high and 2% for 50 bond lengths, and 1% high and 13% for 53 coordination numbers. No formation energy or thermal conductivity was compared.", "properties": {"density": {"bar": "met", "least_change_taken_as_resolved": "12%"}, "Young's modulus": {"bar": "missed, with an error in a change of 21% (23% among films), against a bar of 11% and 64% for predicting no change", "least_change_taken_as_resolved": "26%"}, "refractive index": {"bar": "missed, with an error in a change of 4.1% among films, against a bar of 3.5% and 19% for predicting no change", "least_change_taken_as_resolved": "7%"}, "dielectric constant κ": {"bar": "missed, with an error in a change of 37% (45% among films), against a bar of 15% and 90% for predicting no change", "least_change_taken_as_resolved": "45%"}, "Tauc gap": {"bar": "missed, with an error in a change of 23%, against a bar of 9% and 39% for predicting no change", "least_change_taken_as_resolved": "26%"}, "mean bond length": {"bar": "missed, with an error in a change of 2.7% among films, against a bar of 2% and 22% for predicting no change", "least_change_taken_as_resolved": "4%"}, "mean coordination number": {"bar": "missed, with an error in a change of 13% (15% among films), against a bar of 10% and 69% for predicting no change", "least_change_taken_as_resolved": "17%"}}}, "atoms_in_the_cell": {"Al": 3, "B": 2, "N": 43, "O": 15, "Si": 36}, "density_g_per_cm3": 2.875, "youngs_modulus_gpa": 193.151, "mean_coordination": 3.927, "mean_bond_length_angstrom": 1.717, "formation_energy_ev_per_atom": -1.477, "bulk_modulus_gpa": 121.764, "shear_modulus_gpa": 78.16, "failures": [], "structure_from_the_learned_potential": {"cubic_cell_side_angstrom": 10.435, "positions_angstrom": {"Al": [[9.867, 2.57, 7.181], [0.384, 8.381, 7.603], [9.08, 6.91, 2.735]], "B": [[9.22, 7.232, 9.355], [2.485, 10.029, 4.22]], "N": [[1.792, 8.409, 8.826], [9.527, 1.87, 8.932], [8.158, 7.95, 3.89], [3.667, 10.077, 5.053], [6.584, 4.738, 9.996], [5.411, 6.151, 7.99], [7.571, 10.277, 2.408], [9.784, 6.964, 8.078], [9.682, 9.85, 7.638], [7.833, 5.806, 1.952], [0.402, 1.411, 6.122], [10.427, 4.292, 7.646], [5.077, 0.829, 2.161], [4.013, 7.069, 10.092], [2.775, 1.975, 0.942], [2.656, 4.725, 2.012], [5.211, 8.89, 8.275], [2.072, 7.389, 1.268], [7.796, 5.072, 7.384], [5.109, 2.044, 10.095], [0.993, 10.374, 0.248], [10.124, 9.034, 2.402], [6.166, 5.825, 4.218], [3.178, 2.077, 6.082], [5.502, 8.592, 3.617], [8.671, 0.112, 4.875], [1.167, 3.245, 10.122], [7.908, 6.752, 9.664], [10.112, 7.756, 0.001], [3.347, 5.184, 4.883], [5.948, 3.722, 1.843], [5.985, 0.648, 6.071], [8.757, 10.076, 0.009], [4.036, 7.476, 5.912], [8.217, 2.549, 6.183], [6.587, 8.244, 6.249], [0.368, 6.758, 3.467], [3.723, 9.959, 10.359], [7.177, 0.296, 8.436], [9.307, 4.387, 10.328], [3.868, 4.525, 10.196], [4.423, 3.301, 3.816], [2.472, 8.679, 3.658]], "O": [[5.72, 3.9, 6.065], [1.659, 0.623, 4.043], [9.474, 6.088, 5.602], [5.822, 8.902, 0.834], [6.489, 2.893, 8.173], [4.911, 6.243, 1.967], [1.422, 6.78, 6.097], [2.137, 0.937, 8.801], [1.308, 5.747, 9.711], [7.529, 1.959, 0.109], [2.992, 5.618, 7.689], [9.43, 1.892, 1.397], [6.802, 2.05, 3.896], [0.168, 8.754, 5.666], [1.599, 3.18, 4.156]], "Si": [[10.129, 9.356, 0.682], [2.216, 9.888, 9.526], [8.233, 0.761, 1.148], [0.188, 7.101, 5.09], [4.999, 4.62, 4.832], [2.568, 3.664, 0.661], [6.644, 7.606, 4.56], [4.155, 1.021, 0.683], [3.477, 6.207, 1.189], [4.012, 8.515, 4.503], [4.019, 5.792, 8.949], [9.967, 10.38, 6.031], [5.25, 7.604, 7.116], [4.769, 8.657, 9.995], [4.317, 0.988, 5.775], [7.097, 3.615, 6.857], [7.979, 5.402, 0.325], [1.502, 1.56, 10.21], [5.919, 9.698, 2.288], [6.907, 5.764, 8.645], [9.178, 2.695, 10.383], [8.703, 9.506, 3.477], [6.335, 9.784, 7.242], [0.334, 4.498, 9.302], [2.92, 6.185, 6.158], [5.544, 2.396, 2.91], [1.328, 7.318, 10.13], [1.751, 1.876, 5.186], [1.257, 7.987, 2.674], [6.477, 1.67, 9.173], [9.403, 5.583, 7.155], [8.881, 0.26, 8.827], [7.456, 1.358, 5.227], [2.852, 4.075, 3.634], [5.404, 3.725, 0.2], [6.235, 5.411, 2.506]]}}, "structure_relaxed_by_dft": {"cubic_cell_side_angstrom": 10.415, "positions_angstrom": {"Al": [[9.841, 2.586, 7.155], [0.398, 8.376, 7.582], [8.97, 6.534, 3.075]], "B": [[9.22, 7.251, 9.341], [2.461, 10.008, 4.25]], "N": [[1.84, 8.398, 8.756], [9.53, 1.878, 8.902], [8.126, 7.913, 3.86], [3.62, 10.035, 5.124], [6.599, 4.723, 10.008], [5.404, 6.138, 8.018], [7.55, 10.251, 2.406], [9.752, 6.972, 8.043], [9.687, 9.844, 7.617], [7.814, 5.656, 2.004], [0.391, 1.43, 6.085], [10.41, 4.313, 7.598], [5.042, 0.805, 2.174], [3.954, 7.016, 10.097], [2.786, 1.986, 0.915], [2.651, 4.759, 1.941], [5.21, 8.862, 8.29], [2.046, 7.454, 1.287], [7.767, 5.08, 7.361], [5.135, 1.957, 10.066], [0.983, 10.392, 0.157], [10.183, 9.178, 2.427], [6.147, 5.804, 4.211], [3.164, 2.108, 6.029], [5.465, 8.591, 3.633], [8.633, 0.09, 4.865], [1.208, 3.258, 10.037], [7.926, 6.736, 9.684], [10.136, 7.808, 10.374], [3.311, 5.203, 4.843], [5.894, 3.666, 1.815], [5.959, 0.643, 6.08], [8.741, 10.072, 0.023], [4.041, 7.439, 5.924], [8.189, 2.559, 6.155], [6.572, 8.226, 6.249], [0.344, 6.774, 3.465], [3.692, 9.91, 10.357], [7.195, 0.279, 8.407], [9.332, 4.383, 10.308], [3.903, 4.386, 10.052], [4.39, 3.329, 3.781], [2.434, 8.65, 3.697]], "O": [[5.674, 3.9, 6.065], [1.671, 0.64, 4.013], [9.459, 6.088, 5.546], [5.798, 8.863, 0.847], [6.495, 2.895, 8.171], [4.887, 6.237, 1.978], [1.423, 6.785, 6.121], [2.199, 0.954, 8.734], [1.331, 5.759, 9.698], [7.543, 1.963, 0.089], [2.997, 5.578, 7.67], [9.42, 1.906, 1.408], [6.75, 2.039, 3.904], [0.176, 8.753, 5.649], [1.573, 3.201, 4.099]], "Si": [[10.131, 9.377, 0.688], [2.226, 9.882, 9.455], [8.22, 0.77, 1.164], [0.226, 7.126, 5.092], [4.963, 4.613, 4.822], [2.605, 3.672, 0.594], [6.607, 7.596, 4.552], [4.144, 0.991, 0.681], [3.42, 6.296, 1.26], [3.982, 8.497, 4.533], [4.01, 5.727, 8.95], [9.938, 10.378, 6.01], [5.245, 7.575, 7.133], [4.739, 8.615, 9.995], [4.287, 0.98, 5.812], [7.066, 3.619, 6.838], [8.001, 5.38, 0.351], [1.533, 1.584, 10.137], [5.9, 9.672, 2.298], [6.906, 5.755, 8.664], [9.186, 2.695, 10.361], [8.709, 9.462, 3.437], [6.33, 9.749, 7.238], [0.359, 4.516, 9.255], [2.916, 6.164, 6.157], [5.499, 2.371, 2.904], [1.362, 7.345, 10.088], [1.734, 1.9, 5.143], [1.186, 8.045, 2.674], [6.487, 1.64, 9.136], [9.37, 5.593, 7.127], [8.892, 0.264, 8.82], [7.428, 1.344, 5.22], [2.83, 4.098, 3.583], [5.412, 3.662, 0.156], [6.177, 5.34, 2.495]]}}, "run_times": ["melt and quench on the learned potential PET-MAD-S 1.6 (with VASP's single points, to correct its pressure), 6 runs (97 to 99 atoms): 6,144 to 6,675 s each on 4 vCPUs (AMD EPYC).", "r²SCAN+rVV10 relaxation in VASP, 6 runs (97 to 99 atoms): 199 to 785 s each on 16 vCPUs (AMD EPYC, Intel Xeon).", "r²SCAN response to a field in VASP, 4 runs (97 to 99 atoms): 735 to 1,102 s each on 16 vCPUs (AMD EPYC, Intel Xeon).", "r²SCAN+rVV10 force constants in VASP, 4 runs (97 to 99 atoms): 330 to 547 s each on 16 vCPUs (AMD EPYC, Intel Xeon).", "r²SCAN+rVV10 elastic constants in VASP, 6 runs (97 to 99 atoms): 650 to 1,197 s each on 16 vCPUs (AMD EPYC).", "HSE06 levels in VASP, 4 runs (97 to 99 atoms): 119 to 263 s each on 16 vCPUs (AMD EPYC, Intel Xeon).", "r²SCAN optical spectrum in VASP, 4 runs (97 to 99 atoms): 461 to 700 s each on 16 vCPUs (AMD EPYC)."]}